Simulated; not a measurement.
{"title": "SiF₂ leaving (*Ge)(*Si)(*SiF)SiF, with its neighbour's F, on Si(100)-(2×1), with one F on each dimer atom", "sort": "elimination of a divalent product", "process": "chemical etching, by neutral molecules or atoms in a vacuum, with no ions, light or solvent", "equation": "(*Ge)(*Si)(*SiF)SiF → the surface without it + SiF₂(g)", "notation": "A star marks an atom that is bound to the rest of the solid, a dot a dangling bond, and (g) one molecule or atom in the gas.", "surface": "Si(100)-(2×1), with one F on each dimer atom. Ge took the place of one of the Si atoms that bind the reacting atom to the solid.", "series": [{"series": "A surface atom takes its neighbour's end group and leaves with two (the surface: Si(100)-(2×1), with one F on each dimer atom; the site: 1; the atom's end groups: F; the atom's bonds to the solid: 3; the group that moves: F)", "what_changes": "the atom's replaced neighbours", "here": "1 Ge"}, {"series": "A surface atom takes its neighbour's end group and leaves with two (the surface: Si(100)-(2×1), with one X on each dimer atom; the site: 1; the atom's end groups: X; the atom's bonds to the solid: 3; the atom's replaced neighbours: 1 Ge; the group that moves: X)", "what_changes": "the halogen X", "here": "F"}], "method": {"slab": "The slab was cut from the bulk crystal, with 7 atomic layers and an H-capped back. The lowest 2 layers and their H are held. For this record DFT relaxed all but the 32 held atoms of the slab's 80 (GeSi₅₅H₁₆F₈), in a periodic cell of 10.87 by 10.87 Å at 90° (1.18 nm²) that is 25 Å high.", "dft": "Plane-wave PAW DFT, with a cutoff of 570 eV (around which the plane waves fade out), a 2×2 mesh of k-points shifted from Γ by 0.5 and 0.5 of a step, Gaussian smearing of 0.01 eV and a dipole correction. Each gas is one molecule in a box, at the same cutoff. Structures were converged on r²SCAN+rVV10's own forces, to 0.03 eV/Å unless a doubt says otherwise, by our optimiser, in which a learned potential only chooses the next point. Each energy is then a single point with a search for lower electronic states, magnetic ones included. The values in HSE06-D3(BJ), rev-vdW-DF2 and RPBE are such single points on r²SCAN+rVV10's structures, and not those methods' own minima or saddles. RPBE has no dispersion term, so can put a state that dispersion binds, as it does a large adsorbed molecule, far too high.", "search": "Paths were searched with the potential PET-MAD (PET-MAD-S 1.6, learned from r²SCAN without spin), with D3(BJ) added. From 3 choices of reacting atoms it relaxed 98 poses with the bonds half made, tried to climb from 8 of them to saddles, and drove the bonds from 10 other starts, and found 12 paths, repeats included. The choices were of these sorts: directly; with the two other neighbours drawn together; with the giver drawn towards the vacancy. 3 of the lowest paths were then tried in DFT. The record gives the lowest, preferring those without side reactions. Each saddle has a negative curvature in DFT, and was followed down on both sides. A lower path, or another reaction altogether, may exist. Beside those counts, a second search from 25 new starts, with another learned potential, offered DFT no further path. The lowest product was also sought by a second search, from new starts.", "zero_point_terms": "They are harmonic, from the vibrations of 14 atoms at and around the reacting bonds, with all the others held."}, "known_errors": ["Against seven measured activation energies of eliminations from silanes, halodisilanes and germanes in the gas, r²SCAN+rVV10 with zero-point terms was off by 0.18 eV on average (8%), and missed our mark on the changes between like reactions (0.28 eV off, or about 100% of their mean size). On those molecules ωB97M-V (7%) and CCSD(T) (5%) met our marks. Taking SiF₂, SiCl₂, GeCl₂ or GeBr₂ out of a whole dimer on a perfect (100) terrace needed about twice the energy that their measured desorption temperatures imply (2.1 eV or 93% more, for an assumed prefactor of 10¹⁴ per second), which missed our mark, so a real face probably loses them by another route.", "In a random 44 steps with a whole barrier, a harder search from another seed moved that by a mean 0.04 eV (3%), and lowered no highest saddle by over 0.05 eV, but in two it found only a barrier 0.3 or 0.5 eV (5 or 48%) higher. Of eight with a partial or stray path, it lowered one by 1.05 eV (75% of those barriers' mean). Of 11 with no barrier, it gave a saddle in one. ", "Energies are electronic ones, extrapolated to no smearing, with no zero-point, thermal or entropy terms and no spin–orbit coupling. They hold for this slab and coverage, and the slab's size wasn't varied for this case."], "doubts": ["This takes an atom from a perfect terrace, and leaves its neighbour stranded beside the vacancy. On a real face that neighbour can move away, and atoms at steps and defects can leave first, which weren't calculated.", "Some of these results are doubtful; see the notes after them."], "reacting_bonds": {"mechanism_searched": "The reacting Si atom takes F from a neighbour to which it's bonded, and parts from all three of its neighbours.", "site_and_mechanism": "directly", "bonds_to_form": ["Si49–F76"], "bonds_to_break": ["Si52–F76", "Si49–Si41", "Si49–Ge48", "Si49–Si52"]}, "outcome": "Two saddles were found on the path. After that the new bonds are made, but what leaves had to be dragged off, and fell back when it was let go, so the path's end is no minimum. The path's end lies 0.49 eV above saddle 2, so the whole step needs more than its barrier. The step's largest rise is from the surface before the step to the products apart.", "values": [{"quantity": "barrier, for a part of the step", "definition": "The energy of saddle 2 less that of the surface before the step. It's the path's largest rise from a minimum to a later saddle.", "eV": {"r²SCAN+rVV10": 4.06, "HSE06-D3(BJ)": 4.12, "rev-vdW-DF2": 3.67, "RPBE": 3.87}, "agreement": "The slab's 3 methods with dispersion span 0.45 eV, or 11% of r²SCAN+rVV10's value.", "zero_point_term_to_add_eV": {"r²SCAN+rVV10": -0.09}}, {"quantity": "largest rise", "definition": "Each method's own largest rise from one state to a later one, between the reactants and the products, among the states that it calculated. In r²SCAN+rVV10 it's from the surface before the step to the products apart.", "eV": {"r²SCAN+rVV10": 4.75, "HSE06-D3(BJ)": 4.77, "rev-vdW-DF2": 3.92, "RPBE": 3.87}, "agreement": "The slab's 3 methods with dispersion span 0.85 eV, or 18% of r²SCAN+rVV10's value.", "zero_point_term_to_add_eV": {"r²SCAN+rVV10": -0.13}}, {"quantity": "reaction energy", "definition": "The energy of the products apart less that of the surface before the step. It's negative where the step releases energy. The surface after is the lowest of 3 relaxed forms.", "eV": {"r²SCAN+rVV10": 4.75, "HSE06-D3(BJ)": 4.77, "rev-vdW-DF2": 3.92, "RPBE": 3.5}, "agreement": "The slab's 3 methods with dispersion agree on the sign, and span 0.85 eV, or 18% of r²SCAN+rVV10's value. RPBE, without dispersion, has the same sign as r²SCAN+rVV10.", "zero_point_term_to_add_eV": {"r²SCAN+rVV10": -0.13}}], "notes": ["Where two minima follow each other on the path, the saddle between them wasn't located. They can differ in conformation or in bonding.", "A separate search over sites and conformers found no product of this equation alone that lies more than 0.05 eV below this path's.", "No rate is given, since the barrier or the vibrations that were calculated don't support one."], "states": {"about": "All of these are r²SCAN+rVV10's, unless a key names another method. An atom's number is its place in the cell, and a bonded neighbour is any atom within about 1.3 times the sum of the covalent radii, which at a saddle can be a mere contact. Energies count from the surface before the step, with any arriving gas far away. An imaginary wavenumber is from DFT's curvature along a direction that the optimiser's model gave, so its size is a lower limit. Bader's charges are left out where their basins were doubtful, and on a slab with covalent bonds between like atoms, where their signs can mislead. Löwdin's are on another scale, and are too positive by the electrons that their orbitals miss, as their mean shows. Atoms' moments are Hirshfeld's. A slab's gap and edges are those of the whole thin slab at its k-points, surface states and underside included, so they aren't the material's own. Those points omit Γ, so they can overstate even the slab's gap, and serve only to compare states. Where a molecule has no bound empty level, its LUMO is a state of its box. The dipole is the whole cell's, and is positive where its positive end is on top.", "in_order": [{"state": "the surface before the step", "is": "a minimum", "energy_eV": 0.0, "lengths_Å": {"Si49–F76": 3.33, "Si52–F76": 1.6, "Si49–Si41": 2.35, "Si49–Ge48": 2.39, "Si49–Si52": 2.42}, "bonded_neighbours_Å": {"Si41": "Si49 2.35, Si50 2.35, Si37 2.36, Si34 2.37", "Ge48": "Si49 2.39, Si56 2.39, Si33 2.40, Si36 2.40", "Si49": "F73 1.60, Si41 2.35, Si52 2.42, Ge48 2.39", "Si52": "F76 1.60, Si44 2.35, Si43 2.36, Si49 2.42", "F76": "Si52 1.60"}, "loewdin_charges_e": {"Si41": -0.06, "Ge48": -0.17, "Si49": 0.72, "Si52": 0.69, "F76": -0.46, "mean of all atoms": 0.04}, "gap_eV": {"r²SCAN+rVV10": 1.43, "HSE06-D3(BJ)": 1.88}, "band_edges_from_the_vacuum_eV": {"r²SCAN+rVV10": {"highest_filled": -6.72, "lowest_empty": -5.29}, "HSE06-D3(BJ)": {"highest_filled": -7.09, "lowest_empty": -5.21}}, "dipole_e_Å": -1.0}, {"state": "the path's start", "is": "a minimum", "energy_eV": 0.0, "lengths_Å": {"Si49–F76": 3.32, "Si52–F76": 1.6, "Si49–Si41": 2.35, "Si49–Ge48": 2.39, "Si49–Si52": 2.42}}, {"state": "saddle 1", "is": "a saddle", "energy_eV": 2.0, "lengths_Å": {"Si49–F76": 1.77, "Si52–F76": 2.12, "Si49–Si41": 2.35, "Si49–Ge48": 2.39, "Si49–Si52": 2.41}, "angles_deg": {"Si52–F76–Si49": 76, "Si41–Si49–F76": 120, "Ge48–Si49–F76": 122, "Si52–Si49–F76": 59}, "imaginary_wavenumber_per_cm": 175, "bonded_neighbours_Å": {"Si41": "Si50 2.34, Si49 2.35, Si37 2.36, Si34 2.37", "Ge48": "Si56 2.38, Si49 2.39, Si33 2.40, Si36 2.40", "Si49": "F73 1.61, F76 1.77, Si41 2.35, Si52 2.41, Ge48 2.39", "Si52": "F76 2.12, Si44 2.31, Si43 2.31, Si49 2.41", "F76": "Si49 1.77, Si52 2.12"}, "loewdin_charges_e": {"Si41": -0.07, "Ge48": -0.17, "Si49": 1.03, "Si52": 0.32, "F76": -0.44, "mean of all atoms": 0.04}, "gap_eV": {"r²SCAN+rVV10": 1.26, "HSE06-D3(BJ)": 1.69}, "dipole_e_Å": -0.93}, {"state": "intermediate 1", "is": "a minimum", "energy_eV": 1.49, "lengths_Å": {"Si49–F76": 1.59, "Si52–F76": 3.12, "Si49–Si41": 2.34, "Si49–Ge48": 2.38, "Si49–Si52": 3.0}}, {"state": "saddle 2", "is": "a saddle", "energy_eV": 4.06, "lengths_Å": {"Si49–F76": 1.58, "Si52–F76": 3.28, "Si49–Si41": 3.23, "Si49–Ge48": 2.45, "Si49–Si52": 3.78}, "angles_deg": {"Si52–F76–Si49": 95, "Si41–Si49–F76": 101, "Ge48–Si49–F76": 115, "Si52–Si49–F76": 60}, "imaginary_wavenumber_per_cm": 245, "bonded_neighbours_Å": {"Si41": "Si37 2.33, Si50 2.36, Si34 2.40", "Ge48": "Si33 2.38, Si56 2.43, Si36 2.43, Si49 2.45", "Si49": "F76 1.58, F73 1.60, Ge48 2.45", "Si52": "Si44 2.34, Si43 2.39", "F76": "Si49 1.58"}, "loewdin_charges_e": {"Si41": -0.03, "Ge48": -0.14, "Si49": 1.2, "Si52": 0.11, "F76": -0.44, "mean of all atoms": 0.04}, "moments_muB": {"cell": 0.0, "Si49": -0.4, "Si41": 0.25, "Si52": 0.11}, "gap_eV": {"r²SCAN+rVV10": 0.38, "HSE06-D3(BJ)": 0.65}, "dipole_e_Å": -0.82}, {"state": "intermediate 2", "is": "a minimum", "energy_eV": 3.96, "lengths_Å": {"Si49–F76": 1.59, "Si52–F76": 3.42, "Si49–Si41": 3.63, "Si49–Ge48": 2.45, "Si49–Si52": 3.81}, "other_bonds_since_the_reactants": "Si41–Si52 formed"}, {"state": "the path's end", "is": "no minimum, but the point to which the atoms were dragged", "energy_eV": 4.55, "lengths_Å": {"Si49–F76": 1.6, "Si52–F76": 5.46, "Si49–Si41": 4.91, "Si49–Ge48": 4.37, "Si49–Si52": 4.96}}, {"state": "the surface after the step", "is": "a minimum", "bonded_neighbours_Å": {"Si41": "Si37 2.36, Si34 2.38, Si50 2.45", "Ge48": "Si36 2.42, Si33 2.43, Si56 2.51", "Si52": "Si44 2.36, Si43 2.37"}, "loewdin_charges_e": {"Si41": 0.02, "Ge48": -0.09, "Si52": 0.11, "mean of all atoms": 0.04}, "gap_eV": {"r²SCAN+rVV10": 0.69, "HSE06-D3(BJ)": 1.06}, "band_edges_from_the_vacuum_eV": {"r²SCAN+rVV10": {"highest_filled": -6.33, "lowest_empty": -5.64}, "HSE06-D3(BJ)": {"highest_filled": -6.61, "lowest_empty": -5.55}}, "dipole_e_Å": -0.8}, {"state": "the leaving gas", "is": "a molecule of SiF₂", "lengths_Å": {"Si49–F76": 1.6}, "bonded_neighbours_Å": {"Si49": "F76 1.60, F73 1.60", "F76": "Si49 1.60"}, "loewdin_charges_e": {"Si49": 1.11, "F76": -0.46, "mean of all atoms": 0.06}, "homo_lumo_gap_eV": {"r²SCAN+rVV10": 4.47, "HSE06-D3(BJ)": 5.39}}]}, "structures": {"about": "Positions in Å of the reacting groups and the atoms that hold them, with the vacuum along +z. The minima and saddles are r²SCAN+rVV10's. The slab is periodic in its plane, so two bonded atoms may be printed a cell apart.", "the path's start": "Si33 -0.02 5.45 12.45; Si34 2.72 8.15 12.46; Si36 2.72 2.71 12.26; Si37 5.44 5.43 12.26; Si41 4.14 6.74 13.73; Si43 4.02 1.41 13.73; Si44 6.75 4.13 13.73; Ge48 1.40 4.03 13.77; Si49 3.26 4.95 14.96; Si50 5.94 7.65 14.93; Si52 4.95 3.22 14.93; Si56 0.49 2.18 14.96; F73 2.89 5.33 16.47; F76 5.34 2.82 16.44", "saddle 1": "Si33 -0.03 5.44 12.45; Si34 2.73 8.16 12.46; Si36 2.71 2.71 12.28; Si37 5.45 5.46 12.27; Si41 4.14 6.76 13.74; Si43 4.00 1.34 13.74; Si44 6.82 4.15 13.73; Ge48 1.38 4.03 13.78; Si49 3.12 5.10 15.05; Si50 5.93 7.68 14.94; Si52 4.73 3.43 14.39; Si56 0.46 2.18 14.97; F73 2.31 5.89 16.19; F76 4.07 4.21 16.25", "saddle 2": "Si33 -0.08 5.48 12.40; Si34 2.72 8.10 12.51; Si36 2.77 2.79 12.30; Si37 5.46 5.41 12.26; Si41 4.07 6.54 13.74; Si43 4.10 1.51 13.79; Si44 6.78 4.07 13.71; Ge48 1.33 4.11 13.74; Si49 1.72 5.52 15.71; Si50 5.85 7.53 14.92; Si52 4.81 3.52 14.85; Si56 0.46 2.19 14.94; F73 2.06 7.08 15.81; F76 2.57 4.83 16.86", "the surface after the step": "Si33 0.00 5.49 12.45; Si34 2.68 8.13 12.47; Si36 2.77 2.77 12.28; Si37 5.37 5.39 12.28; Si41 3.86 6.48 13.72; Si43 4.13 1.45 13.73; Si44 6.70 4.03 13.73; Ge48 1.69 4.34 13.76; Si50 5.75 7.48 14.91; Si52 4.79 3.37 14.95; Si56 0.66 2.37 14.94"}, "notes_on_the_results": {"doubts": ["The total spin changes between saddle 2 and intermediate 2. The crossing between the spin states wasn't calculated, and may lie higher or slow the step.", "The total spin changes between intermediate 2 and the path's end. The crossing between the spin states wasn't calculated, and may lie higher or slow the step."]}, "run_times": ["r²SCAN+rVV10 relaxation, with the learned potential PET-MAD choosing the steps, 7 runs (77 to 80 atoms): 51 to 236 s each on 16 vCPUs (AMD EPYC, Intel Xeon).", "r²SCAN+rVV10 single point, with a search for lower electronic states, 14 runs (77 to 80 atoms): 72 to 454 s each on 16 vCPUs (AMD EPYC, Intel Xeon).", "search for the step's paths with the learned potential PET-MAD and D3(BJ) (80 atoms): 1,991 s on 16 vCPUs (AMD EPYC).", "starts for a second search with the learned potential PET-MAD and D3(BJ) (80 atoms): 421 s on 8 vCPUs (AMD EPYC).", "searches for saddles and their ends with a learned potential, and not DFT (80 atoms): 78 s on one shared H100.", "r²SCAN+rVV10 search for saddles and their ends in the DFT code, with the learned potential PET-MAD choosing the steps (80 atoms): 5,847 s on 16 vCPUs (AMD EPYC).", "search for the lowest product with the learned potential PET-MAD and D3(BJ) (80 atoms): 120 s on 16 vCPUs (Intel Xeon).", "first guesses at the step's saddles with the learned potential PET-MAD and D3(BJ) (80 atoms): 253 s on 16 vCPUs (AMD EPYC).", "relaxations with a learned potential, and not DFT (77 atoms): 6 s on one shared H100.", "checks of the proposed structures with the learned potential PET-MAD and D3(BJ) (80 atoms): 23 s on 8 vCPUs (AMD EPYC).", "r²SCAN+rVV10 relaxation of a molecule in the DFT code, with the learned potential PET-MAD choosing the steps (3 atoms): 30 s on 8 vCPUs (AMD EPYC).", "r²SCAN+rVV10 single point of a molecule in the DFT code, with a search for lower electronic states (3 atoms): 35 s on 8 vCPUs (AMD EPYC).", "rev-vdW-DF2 single point of a molecule in the DFT code, with a search for lower electronic states (3 atoms): 12 s on 8 vCPUs (AMD EPYC).", "RPBE single point of a molecule in the DFT code, with a search for lower electronic states (3 atoms): 8 s on 8 vCPUs (AMD EPYC).", "HSE06-D3(BJ) single point of a molecule in the DFT code, with a search for lower electronic states (3 atoms): 14 s on 8 vCPUs (AMD EPYC).", "rev-vdW-DF2 single point, with a search for lower electronic states (80 atoms): 62 s on 16 vCPUs (Intel Xeon).", "RPBE single point, with a search for lower electronic states (80 atoms): 110 s on 16 vCPUs (Intel Xeon).", "HSE06-D3(BJ) single point, with a search for lower electronic states (80 atoms): 14 s on one H200.", "rev-vdW-DF2 single points on 3 structures in the DFT code, with a search for lower electronic states (80 atoms): 232 s on 16 vCPUs (AMD EPYC).", "RPBE single points on 3 structures in the DFT code, with a search for lower electronic states (80 atoms): 219 s on 16 vCPUs (AMD EPYC).", "HSE06-D3(BJ) single points on 3 structures in the DFT code, with a search for lower electronic states (80 atoms): 43 s on one H200.", "r²SCAN+rVV10 force constants by finite differences in the DFT code, 4 runs (77 to 80 atoms): 569 to 2,324 s each on 16 vCPUs (AMD EPYC, Intel Xeon).", "r²SCAN+rVV10 force constants by finite differences in the DFT code (3 atoms): 44 s on 8 vCPUs (AMD EPYC)."]}